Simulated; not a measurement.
{"formula": "CoCr2Te4", "space_group": "C2/m", "property": "relaxed structure and formation energy", "method": {"name": "r²SCAN", "program": "dft", "known_error": "On magnetic metals in our tests, it missed measured formation enthalpies by 0.08 eV per atom and volumes by 2% on average. Its competing phases and elements may have used any of our builds. Put on one zero, their energies agreed within 0.13 meV per atom in nine of ten, but about one magnetic run in fifty ended in another state."}, "notes": ["A learned potential took the relaxation's first steps, and DFT finished it. No distortion of lower symmetry was looked for, except any that an order of spins or orbitals brings, so the crystal may be unstable against one.", "The values with spin–orbit coupling rest on a further run, with no atom moved and the spins started along c. All the others leave it out.", "The hull is built from a list of measured and predicted phases of these elements, in the same method. Most of those were relaxed by a learned potential and then loosely by DFT, which in a few left the potential's cell as it was.", "In our tests the cohesive energies of 22 transition metals missed by 0.4 eV per atom on average, and a compound carries its elements' errors in proportion.", "The states at the Fermi level are averaged over about 0.1 eV.", "A label such as Te1 counts that element's sites, in the structure's order.", "Our list of phases has no other structure of this formula, so none was compared.", "The relaxed crystal is itself among the listed phases, one from the Materials Project.", "r²SCAN can give a metal moments that are too large, or that the real one lacks, and can choose the wrong order.", "r²SCAN puts the magnetic metals Cr, Fe and Co too low in energy beside many of their compounds, so this crystal's energy above the hull may be too high."], "values": {"formation_energy_eV_per_atom": -0.333, "energy_above_hull_meV_per_atom": 31, "cohesive_energy_eV_per_atom": 3.3, "band_gap_eV": 0.0, "states_at_fermi_level_per_eV_per_atom": 0.31, "unenhanced_sommerfeld_coefficient_mJ_per_K2_per_mol_of_atoms": 0.72, "density_g_per_cm3": 6.89, "volume_Å3_per_atom": 23.19, "magnetic_order": "ferromagnetic", "kind_of_order_is_decided_in_this_method": true, "net_moment_μB_per_formula_unit": 7.45, "formation_energy_with_spin_orbit_eV_per_atom": -0.329, "band_gap_with_spin_orbit_eV": 0.0, "states_at_fermi_level_with_spin_orbit_per_eV_per_atom": 0.29, "dimensions_of_bonding": 3, "is_polar": false, "nearest_neighbours_Å": {"Co–Te": 2.7, "Cr–Te": 2.71}, "neighbours": {"Co": "6 Te (2 at 2.70 and 4 at 2.73 Å) and 2 Cr at 2.97 Å [CoTe₆ octahedron, angles 85 to 95°]", "Cr": "6 Te (3 at 2.71, 1 at 2.78 and 2 at 2.79 Å) and 1 Co at 2.97 Å [CrTe₆ octahedron, angles 84 to 96°]", "Te1": "1 Co at 2.70 Å and 3 Cr at 2.71 Å", "Te2": "2 Co at 2.73 Å and 3 Cr (1 at 2.78 and 2 at 2.79 Å)"}, "shortest_distances_of_other_pairs_Å": {"Cr–Cr": 3.85}, "lowest_mixture_of_other_formulas": [{"formula": "Cr2Te3", "space_group": "P-31c", "share_of_atoms": 0.714, "formation_energy_eV_per_atom": -0.459, "structure_is_from": "the Materials Project"}, {"formula": "CoTe2", "space_group": "Pnnm", "share_of_atoms": 0.214, "formation_energy_eV_per_atom": -0.167, "structure_is_from": "the Materials Project"}, {"formula": "Co", "share_of_atoms": 0.071}], "energy_above_that_mixture_meV_per_atom": 31}, "structure": {"cell": {"a": 13.533, "b": 4.031, "c": 6.894, "beta": 120.33}, "sites": [["Co", "2a", 0, 0, 0], ["Cr", "4i", 0.2543, 0, 0.2668], ["Te", "4i", 0.1198, 0, 0.454], ["Te", "4i", 0.3737, 0, 0.0354]], "relaxed_in": "r²SCAN", "before_relaxation": {"source": "a calculated one from the Materials Project", "space_group": "C2/m", "cell": {"a": 13.306, "b": 4.011, "c": 6.884, "beta": 120.22}, "sites": [["Co", "2a", 0, 0, 0], ["Cr", "4i", 0.2575, 0, 0.276], ["Te", "4i", 0.1144, 0, 0.4461], ["Te", "4i", 0.373, 0, 0.0301]]}}, "notes_on_the_results": {"notes": ["Through its 6 Te, Co shares faces with 2 Cr, edges with 2 Co, and corners with 12 Cr. Through its 6 Te, Cr shares a face with 1 Co, edges with 6 Cr, and corners with 6 Co.", "The formation energy is relative to ferromagnetic fcc Co (lower in r²SCAN than its usual form), antiferromagnetic bcc Cr and trigonal Te."]}, "run_times": {"relaxation_and_ground_state": ["The learned potential PET-OMat, first guess at the structure, which DFT may not use (7 atoms): 10 s on 4 vCPUs (AMD EPYC).", "r²SCAN single point (7 atoms, 60 k-points, spin-polarised): 13 s on 4 vCPUs (AMD EPYC).", "r²SCAN single point, 26 runs (spin-polarised): from 9 s (7 atoms, 288 k-points, light settings) to 42 s (14 atoms, 270 k-points) on 16 vCPUs (AMD EPYC), summing to 6.7 min.", "r²SCAN relaxation, 2 runs (spin-polarised): 19 s (7 atoms, 240 k-points, 6 steps) and 45 s (14 atoms, 112 k-points, 5 steps) on 16 vCPUs (AMD EPYC).", "r²SCAN single point with band energies (7 atoms, 560 k-points, bands at 372 k-points, spin-polarised): 32 s on 16 vCPUs (AMD EPYC).", "r²SCAN single point with density of states (7 atoms, 135 k-points, 1,080-point k-mesh for the density of states, spin-polarised): 16 s on 16 vCPUs (AMD EPYC).", "r²SCAN+SOC single point with density of states (7 atoms, 135 k-points, 1,080-point k-mesh for the density of states): 50 s on 16 vCPUs (AMD EPYC).", "Together these used 2.5 vCPU-hours."]}}